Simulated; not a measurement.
{"material": "Fd-3m SrPd₂(111) on Fm-3m Pt(111)", "family": "joints between two conductors", "design": {"substrate": "Pt", "film": "SrPd2", "fit": 1}, "method": "One abrupt interface between two stoichiometric slabs in vacuum, at 0 K, with the film strained to the substrate. Indices are on the axes of each space group's standard setting. Each crystal was relaxed beforehand in r²SCAN+rVV10 in VASP. The learned potential PET-MAD ranked its faces and endings, and with D3 chose the arrangement, and but for magnetic metals and some other magnets set the film's thinning and inner displacements and each slab's far face, which DFT holds as they are. r²SCAN+rVV10 in our DFT code (PAW, 480 eV, dipole correction) relaxed up to 6 Å on each side of the interface, and the same atoms of each slab alone, for up to three pairs of endings. The values are those of the pair with the highest work of separation less the cost of its two cuts, which is the potential's less what the bare slabs gain in DFT.", "check_against_measurements": {"summary": "The works were compared with published values for 30 pairs. The 6 pairs of solid elements, whose values rest on estimated surface energies, were 0.27 J/m² off (root mean square), but the 24 of a metal on a carbide, nitride or boride, mostly measured as liquid drops and then raised by 28% (the median by which the solid metals' calculated surface energies exceed their liquids' measured surface tensions), were 1.3 J/m² too high on average, and their differences hardly beat predicting none (1.15 against 1.26 J/m²). The work functions of 41 faces, nearly all of elements, were 0.31 eV off, and 0.11 eV too low on average. Works between other compounds, and the distance, are unchecked. About a fifth of the library was added after this comparison: most of its magnets, ordered alloys and semimetals, every crystal of over 24 atoms, and those with Pr, Nd or a noble gas.", "properties": {"work of separation": {"bar": "missed, with an error in a change of 1.18 J/m², against a bar of 0.45 and 1.44 for predicting no change", "least_change_taken_as_resolved": "1.45 J/m²"}, "contact potential": {"bar": "missed, with an error in a change of 0.41 eV, against a bar of 0.30 and 0.82 for predicting no change", "least_change_taken_as_resolved": "0.45 eV"}}}, "warnings": ["Nothing tests how far the two crystals would react in time, or whether this interface could be grown. Other faces, endings or oxygen contents can give very different values."], "substrate": {"formula": "Pt", "space_group": "Fm-3m", "lattice_lengths_A": [3.935, 3.935, 3.935], "face": "(111)", "cells_in_the_ending": 1, "outer_planes_before_relaxing": "Pt, Pt at 2.3 Å", "bare_work_function_eV": 5.86}, "film": {"formula": "SrPd2", "space_group": "Fd-3m", "lattice_lengths_A": [7.834, 7.834, 7.834], "face": "(111)", "cells_in_the_ending": 1, "outer_planes_before_relaxing": "Pd, Sr at 0.6 Å, Pd₃ at 2.3 Å", "on_the_relaxed_bare_face": "each element's outermost atom lies at a depth of 0.0 Å for Pd and 0.2 Å for Sr", "note": "The lattice lengths are the unstrained crystal's, and the bare levels the strained film's.", "bare_work_function_eV": 2.88}, "fit": "1 cell of SrPd₂(111) on 4 of Pt(111), with [01-1] along [10-1], in 26.8 Å² and 42 atoms; the film is strained by +0.5% and +0.5% in the plane and −0.3% along its normal", "values": {"work_of_separation_J_per_m2": 2.92, "shortest_distance_across_A": 2.72, "contact_potential_eV": -2.98}, "standard_errors": {}, "definitions": {"work_of_separation_J_per_m2": "The energy to part the interface into two relaxed slabs, with the film still strained.", "shortest_distance_across_A": "The shortest distance between an atom of the substrate and one of the film.", "contact_potential_eV": "The film's work function less the substrate's, on the bare faces that join."}, "search": ["the learned potential PET-MAD, with D3's dispersion, relaxed 32 placings of 2 pairs of endings, and has a work of separation of 2.88 J/m² for this one", "SrPd₂ ends, before relaxing and in one cell of its face, in Pd, Sr at 0.6 Å, Pd₃ at 2.3 Å"], "other_endings": ["in the same DFT with SrPd₂ ending in Sr, Pd₃ at 1.7 Å, which ranks 0.98 J/m² behind: contact potential −3.81 eV and work of separation 1.94 J/m², with a bare work function of 2.05 eV for SrPd₂ and Sr–Pt nearest across (its joined cell's furthest atom, of Sr, moved 0.13 Å)"], "bonding": "shortest distance across 2.72 Å (Pd–Pt, the film's atom first); contacts within 1.17 times their covalent radii and 0.7 Å of both atoms' shortest: Pd–Pt 11.2 per nm² at 2.72 Å, Sr–Pt 11.2 per nm² at 3.02–3.03 Å", "structure": {"cell_A": [[5.566, 0.0, 0.0], [-2.783, 4.82, 0.0], [0.0, 0.0, 40.32]], "symbols": "Pt Pt Pt Pt Pt Pt Pt Pt Pt Pt Pt Pt Pt Pt Pt Pt Pt Pt Pt Pt Pt Pt Pt Pt Sr Pd Pd Pd Sr Pd Sr Pd Pd Pd Sr Pd Sr Pd Pd Pd Sr Pd", "substrate_atoms": 24, "positions_from_the_learned_potential_A": [[1.39, 0.81, 7.06], [0.0, 1.61, 9.35], [2.78, -0.0, 11.6], [1.39, 0.8, 13.85], [0.01, 1.6, 16.16], [-2.76, 4.8, 18.4], [0.0, 3.22, 7.06], [-1.39, 4.02, 9.35], [1.39, 2.41, 11.6], [0.01, 3.21, 13.85], [-1.37, 4.02, 16.1], [-1.39, 2.41, 18.41], [4.18, 0.81, 7.06], [2.78, 1.61, 9.35], [5.57, -0.0, 11.6], [4.18, 0.8, 13.85], [2.8, 1.6, 16.1], [0.02, 4.81, 18.45], [2.78, 3.22, 7.06], [1.39, 4.02, 9.35], [4.17, 2.41, 11.6], [2.79, 3.21, 13.85], [1.4, 4.02, 16.1], [1.42, 2.41, 18.4], [0.01, 4.82, 33.26], [2.79, 4.8, 31.66], [4.17, 2.41, 31.66], [1.41, 2.41, 31.66], [0.01, 4.82, 29.93], [0.01, 1.6, 29.43], [2.79, 3.21, 28.87], [0.01, 3.21, 27.18], [1.4, 0.8, 27.18], [4.18, 0.8, 27.18], [2.79, 3.21, 25.47], [0.01, 4.82, 24.96], [0.01, 1.61, 24.34], [2.79, 1.6, 22.75], [1.4, 4.02, 22.75], [-1.38, 4.01, 22.75], [0.01, 1.6, 20.95], [2.79, 3.21, 20.58]], "relaxed_positions_A": [[1.39, 0.81, 7.06], [0.0, 1.61, 9.35], [2.78, 0.0, 11.6], [1.38, 0.81, 13.84], [-0.03, 1.63, 16.13], [-2.82, 4.83, 18.4], [0.0, 3.22, 7.06], [-1.39, 4.02, 9.35], [1.39, 2.41, 11.6], [-0.01, 3.22, 13.84], [-1.42, 4.04, 16.09], [-1.43, 2.44, 18.39], [4.18, 0.81, 7.06], [2.78, 1.61, 9.35], [5.57, 0.0, 11.6], [4.17, 0.81, 13.84], [2.75, 1.62, 16.09], [-0.03, 4.84, 18.44], [2.78, 3.22, 7.06], [1.39, 4.02, 9.35], [4.17, 2.41, 11.6], [2.77, 3.22, 13.85], [1.35, 4.04, 16.09], [1.37, 2.44, 18.4], [-0.01, 4.83, 33.3], [2.77, 4.82, 31.69], [4.15, 2.43, 31.7], [1.39, 2.42, 31.69], [-0.01, 4.83, 29.96], [-0.01, 1.62, 29.46], [2.77, 3.22, 28.9], [-0.01, 3.22, 27.21], [1.38, 0.81, 27.21], [4.16, 0.81, 27.21], [2.77, 3.22, 25.48], [-0.01, 4.83, 25.0], [-0.01, 1.62, 24.36], [2.77, 1.6, 22.76], [1.37, 4.03, 22.76], [-1.39, 4.03, 22.76], [-0.02, 1.62, 20.94], [2.76, 3.23, 20.6]], "largest_force_eV_per_A": 0.01}, "run_times": ["structure search with the learned potential PET-MAD and D3 (42 atoms): 103 s on 16 vCPUs (AMD EPYC).", "r²SCAN+rVV10 relaxation of a slab in our DFT code, 3 runs (18 to 42 atoms): 77 to 495 s each on 16 vCPUs (Intel Xeon).", "r²SCAN+rVV10 single point of a slab in our DFT code, 3 runs (18 to 42 atoms): 53 to 534 s each on 16 vCPUs (AMD EPYC, Intel Xeon).", "r²SCAN+rVV10 relaxation of a slab in our DFT code, 2 runs (24 to 42 atoms): 51 to 117 s each on 16 vCPUs (AMD EPYC, Intel Xeon).", "r²SCAN+rVV10 single point of a slab in our DFT code, 2 runs (24 to 42 atoms): 90 to 121 s each on 16 vCPUs (AMD EPYC, Intel Xeon)."]}